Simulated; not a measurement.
{"reaction": "Sb(OEt)3 + NH3 → Sb(NH2)(OEt)2 + EtOH", "what": "Exchange of OEt in triethoxoantimony with NH3, in the gas", "ligands": {"OEt": "ethoxo", "NH2": "amido"}, "about": "Each species is calculated as one uncharged molecule in vacuum, in its lowest form found, whatever its form in a real solid, liquid or vapour. Molecules are chosen to fill series, and some have never been made.", "series": ["Exchange of OEt in M(OEt)3 with NH3, in the gas", "Exchange of X in SbX3 with NH3, in the gas", "Exchange of OEt in Sb(OEt)3 with a co-reactant, in the gas"], "method": {"program": "The DFT code, in Gaussian basis sets, with all electrons and scalar relativity (X2C).", "structures": "Shapes, conformers and spins were searched with the learned potential OrbMol-v2. The lowest few of each spin were then relaxed in PBE0-D3(BJ), which also gave the harmonic vibrations. That used x2c-TZVPPall on C and H, and the energies' basis on other atoms.", "energies": "Single points on those structures, each with a search for lower electronic states, in x2c-TZVPPall (quadruple zeta from K on) with added diffuse functions, and with no counterpoise correction. Open shells are unrestricted, and so is a singlet where that lowers it. Each species has the spin that is lowest in ωB97M-V, which is the main method. ωB97M(2) is a double hybrid.", "CCSD(T)": "On restricted Hartree–Fock orbitals, in x2c-TZVPPall, plus MP2's change on going to x2c-QZVPPall with added diffuse functions. Hf to Hg instead have cc-pwCVTZ-PP and cc-pwCVQZ-PP, with core potentials. The valence is correlated, with any shells just under it, and the rest is frozen. It isn't extrapolated to a complete basis.", "thermal_terms": "An ideal gas at 1 bar, of rigid rotors with PBE0-D3(BJ)'s unscaled harmonic vibrations. The entropy of modes under about 100 cm⁻¹ is damped by Grimme's formula. Only one conformer counts, so entropies and free energies of floppy molecules are rough. All the methods share these terms, and the spin–orbit shift.", "charges_and_bond_orders": "Intrinsic charges and spin populations come from the DFT code's own form of intrinsic atomic orbitals, and bond orders are Wiberg–Mayer indices in similar orbitals.", "spin_orbit_coupling": "Its shift is that of self-consistent two-component PBE0, in a triple-zeta basis with spin–orbit core potentials on heavy atoms. A light degenerate radical has its first-order lowering instead, and a free F, Cl or Br atom has its hydride's shift plus that lowering (an atom's from the DFT code's built-in PBE atom)."}, "check_against_measurements": "This reaction counts as unchecked, as the check had too few cases like it. On 30 measured exchange enthalpies (nearly all the mean, per ligand, of replacing all of a centre's halides, methyls or hydrides with HF or water), ωB97M-V is off by a mean of 5 kJ/mol (11%), and passes the marks that were set beforehand.", "check_of_the_search": "Of 139 random reactions that were searched again, with 2.5 times the effort and other random starts, 0 of 263 species and 2 of 32 saddles came out over 4 kJ/mol lower. The largest fall in a barrier was 41 kJ/mol (13%). The reaction enthalpies moved by a mean of 0.1 kJ/mol (0.04%). That leaves out 1 whose repeat hadn't ended.", "products_less_reactants": {"enthalpy_at_298_K_kJ_per_mol": {"ωB97M-V": 34.7, "PBE0-D3(BJ)": 31.3, "r²SCAN-D4": 36.0, "ωB97M(2)": 36.4, "CCSD(T)": 35.6}, "agreement": "The 5 values agree on its sign. They span 5 kJ/mol, or 15% of ωB97M-V's.", "its_parts_kJ_per_mol": {"ωB97M-V electronic energy": 35.6, "spin–orbit shift": -0.2, "PBE0-D3(BJ) zero-point energy": 2.0, "heating to 298 K": -2.7}, "PBE0-D3(BJ)_entropy_at_298_K_J_per_mol_K": 30, "ωB97M-V_Gibbs_energy_at_1_bar_kJ_per_mol": {"298 K": 26, "500 K": 17, "700 K": 8}, "D3(BJ)_dispersion's_part_of_PBE0's_value_kJ_per_mol": 6.8}, "barrier": {"path": "One step, in the reactant's spin, in which one molecule of the co-reactant binds to the centre, and passes a hydrogen to the leaving ligand's donor atom. No other mechanism was searched, and one may be faster. Any complex of the two reactants isn't calculated here. Where a Lewis acid meets a base such as NH3 or H2O, the barrier from their complex can be higher by 100 kJ/mol or more.", "search": "It's the lowest found in 48 tries with the learned potential OrbMol-v2, refined in PBE0-D3(BJ). It was followed downhill to both sides in PBE0-D3(BJ) too.", "check_against_measurements": "This kind of step is unchecked, as the check had no such case. A check on 9 measured activation energies (of β-hydride elimination from alkyls of B, Al and Ga, and of the decay of SiH4, Si2H6 and GeH4) missed its marks, as only 5 gave a saddle in PBE0. With ωB97M-V added for such saddles, 9 of the same cases give one, and ωB97M-V is off by a mean of 10 kJ/mol (6.3%), and most on Si2H6, whose saddle lies under its products. Its changes between like molecules are 83% off, and too few are clear for a verdict.", "from_the_separate_reactants_to_the_saddle_without_tunnelling": {"enthalpy_at_298_K_kJ_per_mol": {"ωB97M-V": 73.8, "PBE0-D3(BJ)": 61.8, "r²SCAN-D4": 60.0, "ωB97M(2)": 76.8, "CCSD(T)": 75.4}, "agreement": "The 5 values agree on its sign. They span 17 kJ/mol, or 23% of ωB97M-V's.", "its_parts_kJ_per_mol": {"ωB97M-V electronic energy": 77.9, "spin–orbit shift": 0.0, "PBE0-D3(BJ) zero-point energy": 2.0, "heating to 298 K": -6.1}, "PBE0-D3(BJ)_entropy_at_298_K_J_per_mol_K": -171, "ωB97M-V_Gibbs_energy_at_1_bar_kJ_per_mol": {"298 K": 125, "500 K": 159, "700 K": 193}, "D3(BJ)_dispersion's_part_of_PBE0's_value_kJ_per_mol": -11.0}, "saddle_in_PBE0-D3(BJ)": {"imaginary_wavenumber_cm⁻¹": 280, "breaking": [{"bond": "N–H", "length_Å": 1.466, "order": 0.31}, {"bond": "Sb–O", "length_Å": 2.235, "order": 0.37}], "forming": [{"bond": "O–H", "length_Å": 1.073, "order": 0.54}, {"bond": "Sb–N", "length_Å": 2.204, "order": 0.6}], "moving_hydrogen's_intrinsic_charge_e": 0.36, "centre's_intrinsic_charge_e": 1.37, "atoms_Å": "Sb 0.000 0.000 0.000; C 0.978 -3.706 -2.454; C 0.215 -2.440 -2.152; O 0.425 -2.044 -0.798; H 2.048 -3.554 -2.301; H 0.653 -4.526 -1.812; H 0.819 -4.001 -3.493; H 0.544 -1.613 -2.780; H -0.859 -2.577 -2.320; C -1.797 2.819 -1.152; C -2.001 1.424 -1.700; O -1.766 0.423 -0.729; H -2.060 3.570 -1.900; H -0.750 2.976 -0.879; H -2.416 2.982 -0.267; H -3.041 1.295 -2.016; H -1.361 1.268 -2.572; C 3.022 -0.107 -2.373; C 2.095 0.960 -1.827; O 0.756 0.544 -1.799; H 2.719 -0.398 -3.381; H 3.004 -0.998 -1.741; H 4.051 0.260 -2.419; H 2.446 1.259 -0.824; H 2.161 1.861 -2.450; N -1.206 -1.621 0.881; H -0.366 -2.290 -0.117; H -1.082 -1.775 1.873; H -2.187 -1.452 0.696"}}, "rates": {"method": "Transition-state theory for this one path, with no tunnelling or recrossing, for a free precursor molecule in 100 Pa of the co-reactant. It's capped where the step or its reverse would outrun the collisions of hard spheres 5 Å across. Where the two bind by over about 90 kJ/mol, most of the precursor can be held as their complex, and reacts more slowly than this. It's the forward rate alone, in the high-pressure limit, so a small molecule at a reactor's pressure can be far slower, and a surface far faster. The rates aren't checked against measurements, and an error of 10 kJ/mol changes one 8-fold at 300 °C. The methods share their entropies, whose error can be tenfold too, and isn't in the spread.", "200 °C": {"log10_of_the_rate_per_s": {"ωB97M-V": -7.1, "PBE0-D3(BJ)": -5.7, "r²SCAN-D4": -5.5, "ωB97M(2)": -7.4, "CCSD(T)": -7.2}, "spread_across_methods_in_powers_of_ten": 1.9, "in_ωB97M-V": {"set_by": "the saddle", "ΔH_kJ_per_mol": 74, "log10_of_the_prefactor_of_exp(−ΔH/RT)_per_s": 1.1}}, "300 °C": {"log10_of_the_rate_per_s": {"ωB97M-V": -5.6, "PBE0-D3(BJ)": -4.5, "r²SCAN-D4": -4.3, "ωB97M(2)": -5.8, "CCSD(T)": -5.7}, "spread_across_methods_in_powers_of_ten": 1.5, "in_ωB97M-V": {"set_by": "the saddle", "ΔH_kJ_per_mol": 75, "log10_of_the_prefactor_of_exp(−ΔH/RT)_per_s": 1.2}}, "400 °C": {"log10_of_the_rate_per_s": {"ωB97M-V": -4.5, "PBE0-D3(BJ)": -3.5, "r²SCAN-D4": -3.4, "ωB97M(2)": -4.7, "CCSD(T)": -4.6}, "spread_across_methods_in_powers_of_ten": 1.3, "in_ωB97M-V": {"set_by": "the saddle", "ΔH_kJ_per_mol": 75, "log10_of_the_prefactor_of_exp(−ΔH/RT)_per_s": 1.4}}}, "species": [{"species": "Sb(OEt)3", "name": "triethoxoantimony", "formula": "C6H15O3Sb", "spin": "singlet", "starts_relaxed": {"by the learned potential": 48, "by DFT, until clearly higher": 3}, "in_PBE0-D3(BJ)": {"bonds_to_the_centre": [{"ligand": "OEt", "count": 1, "distances_Å": {"Sb–O": 1.95}, "bond_order": 0.75, "relaxed_force_constant_N_per_m": 307, "ligand's_intrinsic_charge_e": -0.49}, {"ligand": "OEt", "count": 1, "distances_Å": {"Sb–O": 1.936}, "bond_order": 0.78, "relaxed_force_constant_N_per_m": 326, "ligand's_intrinsic_charge_e": -0.47}, {"ligand": "OEt", "count": 1, "distances_Å": {"Sb–O": 1.96}, "bond_order": 0.72, "relaxed_force_constant_N_per_m": 300, "ligand's_intrinsic_charge_e": -0.49}], "angles_degrees": {"O–Sb–O": [93, 96, 101]}, "centre's_charge_e": {"intrinsic": 1.45, "Bader": 1.91}, "dipole_moment_D": 1.33, "highest_filled_level_eV": -7.47, "orbital_gap_eV": 6.8, "zero_point_energy_kJ_per_mol": 552.6, "entropy_at_298_K_J_per_mol_K": 515, "strongest_harmonic_infrared_bands_[cm⁻¹,km/mol]": [[613, 88], [932, 81], [1091, 306], [1127, 78], [1136, 145]], "atoms_Å": "Sb 0.000 0.000 0.000; C -0.386 -4.102 -1.075; C -0.678 -2.628 -1.218; O -0.157 -1.942 -0.096; H 0.690 -4.277 -1.029; H -0.835 -4.493 -0.160; H -0.792 -4.656 -1.924; H -0.234 -2.245 -2.145; H -1.760 -2.461 -1.285; C -1.967 1.891 -2.707; C -2.095 0.525 -2.075; O -1.714 0.558 -0.707; H -2.329 1.869 -3.737; H -0.922 2.206 -2.717; H -2.550 2.627 -2.151; H -3.135 0.184 -2.102; H -1.493 -0.196 -2.635; C 2.375 -0.399 -3.487; C 2.122 -0.428 -1.999; O 0.892 0.218 -1.732; H 2.407 0.630 -3.849; H 1.580 -0.924 -4.020; H 3.327 -0.880 -3.724; H 2.102 -1.466 -1.643; H 2.940 0.080 -1.471"}}, {"species": "NH3", "name": "ammonia", "formula": "H3N", "smiles": "N", "spin": "singlet"}, {"species": "Sb(NH2)(OEt)2", "name": "amidodiethoxoantimony", "formula": "C4H12NO2Sb", "spin": "singlet", "starts_relaxed": {"by the learned potential": 44, "by DFT, until clearly higher": 3}, "in_PBE0-D3(BJ)": {"bonds_to_the_centre": [{"ligand": "NH2", "count": 1, "distances_Å": {"Sb–N": 2.006}, "bond_order": 0.91, "relaxed_force_constant_N_per_m": 265, "ligand's_intrinsic_charge_e": -0.36}, {"ligand": "OEt", "count": 1, "distances_Å": {"Sb–O": 1.951}, "bond_order": 0.75, "relaxed_force_constant_N_per_m": 309, "ligand's_intrinsic_charge_e": -0.49}, {"ligand": "OEt", "count": 1, "distances_Å": {"Sb–O": 1.965}, "bond_order": 0.71, "relaxed_force_constant_N_per_m": 300, "ligand's_intrinsic_charge_e": -0.5}], "angles_degrees": {"N–Sb–O": [90, 99], "O–Sb–O": [95]}, "centre's_charge_e": {"intrinsic": 1.35, "Bader": 1.8}, "dipole_moment_D": 1.26, "highest_filled_level_eV": -7.17, "orbital_gap_eV": 6.51, "zero_point_energy_kJ_per_mol": 434.8, "entropy_at_298_K_J_per_mol_K": 468, "strongest_harmonic_infrared_bands_[cm⁻¹,km/mol]": [[491, 130], [1092, 142], [1104, 100], [1132, 168], [3130, 103]], "atoms_Å": "Sb 0.000 0.000 0.000; N -1.935 -0.495 0.180; H -2.239 -1.142 -0.537; H -2.203 -0.850 1.087; C -1.026 2.901 -2.935; C -1.187 1.615 -2.161; O -0.207 1.571 -1.139; H -1.774 2.964 -3.728; H -0.035 2.955 -3.389; H -1.147 3.762 -2.276; H -2.188 1.556 -1.720; H -1.077 0.754 -2.832; C 1.113 -2.148 -3.496; C 1.279 -1.145 -2.380; O 0.196 -1.278 -1.480; H 0.178 -1.971 -4.031; H 1.092 -3.164 -3.098; H 1.938 -2.070 -4.207; H 2.234 -1.318 -1.864; H 1.315 -0.129 -2.792"}}, {"species": "EtOH", "name": "ethanol", "formula": "C2H6O", "smiles": "CCO", "spin": "singlet"}], "run_times": ["search over shapes, conformers and spins, with the learned potential OrbMol-v2, 4 runs (4 to 25 atoms): 11 to 215 s each on 4 vCPUs (AMD EPYC).", "PBE0-D3(BJ) relaxations and vibrations, in the DFT code (25 atoms): 173 s on 16 vCPUs (AMD EPYC).", "single points in four functionals, with PBE0's charges and bond orders, in the DFT code, 2 runs (25 to 29 atoms): 76 to 88 s each on 16 vCPUs (AMD EPYC).", "PBE0-D3(BJ) relaxations and vibrations, in the DFT code, 2 runs (4 to 9 atoms): 7 to 13 s each on 4 vCPUs (AMD EPYC).", "single points in four functionals, with PBE0's charges and bond orders, in the DFT code, 2 runs (4 to 9 atoms): 15 to 28 s each on 4 vCPUs (AMD EPYC).", "PBE0-D3(BJ) relaxations and vibrations, in the DFT code (20 atoms): 220 s on 8 vCPUs (AMD EPYC).", "single points in four functionals, with PBE0's charges and bond orders, in the DFT code (20 atoms): 91 s on 8 vCPUs (AMD EPYC).", "PBE0 single points without and with spin–orbit coupling, in the DFT code, 3 runs (20 to 29 atoms): 9 to 15 s each on 8 vCPUs (AMD EPYC).", "CCSD(T) in a triple-zeta basis, and MP2 in a quadruple-zeta one, in the DFT code (25 atoms): 29 s on one H200.", "PBE0 single points without and with spin–orbit coupling, in the DFT code, 2 runs (4 to 9 atoms): 3 to 4 s each on 4 vCPUs (AMD EPYC).", "CCSD(T) in a triple-zeta basis, and MP2 in a quadruple-zeta one, in the DFT code (4 atoms): 3 s on 4 vCPUs (AMD EPYC).", "CCSD(T) in a triple-zeta basis, and MP2 in a quadruple-zeta one, in the DFT code (20 atoms): 223 s on 32 vCPUs (AMD EPYC).", "CCSD(T) in a triple-zeta basis, and MP2 in a quadruple-zeta one, in the DFT code (9 atoms): 7 s on 8 vCPUs (AMD EPYC).", "search for the saddle point, with the learned potential OrbMol-v2 (29 atoms): 903 s on 4 vCPUs (AMD EPYC).", "PBE0-D3(BJ) saddle search and vibrations, in the DFT code (29 atoms): 481 s on 16 vCPUs (AMD EPYC).", "CCSD(T) in a triple-zeta basis, and MP2 in a quadruple-zeta one, in the DFT code (29 atoms): 55 s on one H100."]}